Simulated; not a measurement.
{"formula": "CoV2O6", "space_group": "P-1", "property": "phonon spectrum", "method": {"name": "harmonic phonons by finite displacements in r²SCAN+U", "program": "The DFT code for the forces and phonopy 4.13 for the interpolation, with our own scripts for the force constants and sums", "known_error": "In our tests of r²SCAN on magnetic insulators, mostly with a U, the highest optical frequency at Γ, without any longitudinal shift, was typically 1% from the measured one and at worst 35% (17 crystals), and the entropy, which lacks the spins' part, up to 22% too low (4)."}, "notes": ["The force constants are from frozen waves at 8 distinct wavevectors, on a superlattice that is at least 9 Å across.", "The LO–TO splitting is from Born charges and ε∞ found by perturbation theory with PBEsol+U, on the crystal as relaxed in PBEsol+U, with a U of 3.32 eV on Co and 2.4 eV on V, so the longitudinal modes and the highest frequency are less sure than the rest.", "The optical frequencies at Γ are without the shift of the longitudinal modes.", "On a superlattice under 10 Å across the displacements may be off by 5% or more, since it has few of the long waves on which they rest.", "The sums over the modes are given whether or not the crystal survives to each temperature, and leave out anharmonicity, thermal expansion and the spins' part.", "An instability between the calculated wavevectors could be missed, as could a weak one to a uniform strain.", "The Debye temperature is that of a Debye spectrum with the same mean frequency, and can lie far from the usual one, which rests on the sound waves.", "The dispersion's lines are in the reciprocal axes of the conventional cell, and run from Γ up to the wave that doubles the primitive cell. A point with * is interpolated, which is least sure for the lowest branches, and can make a real mode imaginary. At ζ = 0 the longitudinal modes have their shift for that direction. On a superlattice under 10 Å across, a low mode with * can be off by half or more, as one was in our test of HfVGe.", "Wavevectors q are in the reciprocal axes of the conventional cell.", "The remaining notes are on the crystal's structure and ground state.", "In our tests on oxides, the gap in r²SCAN with a U missed measured ones by 0.5 eV on average, and was about as often too wide as too narrow.", "r²SCAN+U can choose the wrong magnetic order, or give one to a crystal that really has none."], "caution": "The crystal's structure or ground state is in some doubt; see the notes after the results.", "structure": {"cell": {"a": 4.799, "b": 7.198, "c": 8.866, "alpha": 102.11, "beta": 90.15, "gamma": 93.88}, "sites": [["Co", "1a", 0, 0, 0], ["Co", "2i", 0.0137, 0.0143, 0.6671], ["V", "2i", 0.1196, 0.5823, 0.7632], ["V", "2i", 0.4545, 0.7121, 0.1066], ["V", "2i", 0.4583, 0.7122, 0.4687], ["O", "2i", 0.1076, 0.8211, 0.8009], ["O", "2i", 0.172, 0.8446, 0.1405], ["O", "2i", 0.173, 0.8438, 0.48], ["O", "2i", 0.2029, 0.5237, 0.2536], ["O", "2i", 0.2981, 0.5252, 0.5858], ["O", "2i", 0.2976, 0.5273, 0.9224], ["O", "2i", 0.3412, 0.1686, 0.3936], ["O", "2i", 0.3443, 0.1676, 0.9897], ["O", "2i", 0.3654, 0.2171, 0.7011]], "relaxed_in": "r²SCAN+U (U = 2.3 eV on Co and 1 eV on V)", "starting_structure": "a measured one from the Crystallography Open Database"}, "values": {"has_imaginary_modes": false, "highest_frequency_cm-1": 1014, "optical_frequencies_at_gamma_cm-1": [103, 123, 130, 133, 136, 140, 143, 162, 172, 172, 178, 179, 180, 187, 192, 193, 210, 211, 220, 220, 228, 234, 239, 245, 246, 260, 262, 272, 277, 296, 300, 308, 316, 319, 323, 329, 332, 341, 343, 347, 362, 366, 370, 383, 386, 388, 398, 412, 418, 425, 430, 436, 440, 445, 465, 479, 500, 527, 528, 549, 586, 608, 668, 690, 709, 740, 760, 785, 802, 815, 829, 844, 865, 873, 960, 962, 989, 991], "highest_longitudinal_frequency_at_gamma_cm-1": 1013, "frequencies_at_zone_boundary_cm-1": {"q = (0, 0, 1/2)": [61, 62, 74, 80, 111, 112, 132, 139, 147, 158, 159, 167, 170, 170, 175, 186, 190, 191, 200, 205, 208, 209, 223, 226, 236, 245, 249, 253, 265, 268, 280, 283, 291, 291, 309, 312, 325, 331, 333, 341, 343, 354, 357, 363, 368, 371, 380, 385, 387, 405, 406, 423, 423, 428, 436, 443, 453, 487, 493, 495, 506, 539, 549, 637, 637, 697, 704, 709, 741, 767, 796, 819, 822, 828, 829, 868, 870, 970, 979, 987, 994], "q = (0, 1/2, 0)": [62, 84, 87, 93, 121, 123, 132, 134, 146, 147, 156, 160, 163, 163, 167, 177, 190, 197, 197, 199, 212, 214, 222, 227, 234, 240, 250, 256, 256, 272, 277, 286, 293, 303, 307, 317, 322, 326, 332, 335, 342, 347, 347, 355, 371, 372, 379, 386, 393, 400, 417, 420, 428, 432, 433, 442, 449, 464, 479, 498, 520, 543, 555, 595, 599, 682, 687, 697, 740, 772, 785, 815, 826, 830, 862, 875, 903, 961, 962, 992, 997], "q = (0, 1/2, 1/2)": [80, 83, 89, 97, 111, 112, 117, 138, 141, 149, 151, 158, 162, 170, 186, 187, 190, 198, 200, 203, 211, 211, 224, 226, 245, 248, 250, 256, 261, 268, 271, 284, 286, 295, 305, 312, 319, 327, 336, 344, 348, 351, 361, 363, 366, 368, 383, 384, 391, 394, 402, 427, 431, 433, 434, 442, 448, 487, 488, 493, 498, 529, 532, 639, 647, 670, 671, 711, 728, 772, 785, 816, 822, 853, 861, 867, 873, 972, 980, 984, 989], "q = (1/2, 1/2, 0)": [97, 100, 125, 125, 132, 136, 139, 145, 146, 156, 159, 168, 169, 171, 174, 185, 188, 191, 202, 211, 215, 217, 223, 233, 243, 244, 257, 258, 264, 267, 277, 280, 282, 293, 294, 298, 306, 324, 331, 332, 341, 341, 350, 350, 352, 371, 376, 379, 384, 402, 404, 404, 428, 430, 434, 454, 464, 475, 483, 502, 528, 532, 545, 584, 584, 670, 680, 706, 734, 773, 791, 820, 848, 850, 856, 878, 916, 965, 965, 987, 1005], "q = (1/2, 1/2, 1/2)": [103, 116, 121, 126, 128, 131, 132, 141, 148, 154, 160, 164, 169, 177, 188, 190, 193, 198, 205, 206, 213, 218, 229, 233, 235, 243, 246, 246, 266, 267, 273, 278, 286, 286, 301, 309, 312, 317, 327, 327, 338, 338, 349, 355, 363, 367, 374, 382, 384, 402, 405, 420, 420, 439, 443, 457, 458, 490, 491, 498, 498, 528, 532, 605, 607, 657, 660, 715, 738, 774, 792, 818, 843, 851, 854, 896, 897, 971, 976, 986, 996], "q = (1/2, 0, 1/2)": [105, 110, 114, 115, 121, 128, 133, 147, 150, 156, 162, 164, 178, 178, 186, 188, 192, 196, 201, 212, 214, 224, 227, 235, 236, 243, 255, 256, 267, 273, 279, 285, 287, 290, 292, 293, 312, 315, 326, 332, 334, 345, 354, 356, 364, 367, 369, 371, 380, 397, 403, 411, 414, 439, 440, 461, 461, 488, 491, 496, 497, 533, 536, 602, 608, 654, 658, 709, 743, 799, 814, 826, 836, 858, 859, 881, 888, 971, 977, 985, 996], "q = (1/2, 0, 0)": [108, 111, 116, 123, 128, 129, 135, 138, 153, 159, 162, 165, 166, 169, 174, 179, 188, 192, 196, 198, 218, 223, 230, 236, 236, 253, 256, 261, 267, 268, 278, 278, 294, 298, 302, 305, 316, 320, 324, 326, 333, 333, 355, 357, 362, 366, 370, 374, 375, 392, 398, 417, 417, 423, 442, 452, 466, 472, 483, 505, 518, 530, 548, 586, 589, 667, 676, 693, 752, 797, 814, 828, 828, 856, 859, 889, 893, 964, 966, 991, 1004]}, "dispersion_cm-1": {"(ζ, 0, 0)": {"ζ = 0": [0, 0, 0, 103, 123, 130, 136, 137, 143, 148, 167, 172, 176, 179, 180, 187, 191, 193, 193, 211, 215, 220, 228, 230, 234, 239, 245, 246, 260, 262, 272, 279, 298, 300, 308, 316, 319, 323, 329, 335, 341, 343, 348, 362, 367, 370, 383, 387, 388, 398, 412, 419, 425, 430, 436, 440, 446, 465, 479, 500, 528, 536, 556, 587, 608, 669, 709, 730, 740, 767, 802, 806, 815, 829, 861, 873, 913, 960, 962, 989, 1007], "ζ = 1/4*": [58, 64, 99, 113, 119, 131, 140, 142, 152, 156, 161, 166, 167, 168, 177, 181, 191, 197, 201, 208, 212, 218, 223, 224, 236, 245, 251, 255, 265, 274, 279, 282, 296, 300, 304, 308, 314, 320, 327, 334, 337, 347, 351, 355, 362, 365, 374, 382, 385, 394, 406, 415, 424, 431, 434, 446, 455, 469, 482, 503, 524, 533, 552, 586, 600, 667, 690, 707, 744, 791, 810, 816, 826, 838, 864, 872, 908, 962, 964, 990, 1006], "ζ = 1/2": [108, 111, 116, 123, 128, 129, 135, 138, 153, 159, 162, 165, 166, 169, 174, 179, 188, 192, 196, 198, 218, 223, 230, 236, 236, 253, 256, 261, 267, 268, 278, 278, 294, 298, 302, 305, 316, 320, 324, 326, 333, 333, 355, 357, 362, 366, 370, 374, 375, 392, 398, 417, 417, 423, 442, 452, 466, 472, 483, 505, 518, 530, 548, 586, 589, 667, 676, 693, 752, 797, 814, 828, 828, 856, 859, 889, 893, 964, 966, 991, 1004]}, "(0, ζ, 0)": {"ζ = 0": [0, 0, 0, 103, 123, 130, 134, 136, 141, 143, 163, 172, 173, 178, 179, 180, 187, 192, 193, 210, 211, 220, 228, 230, 234, 241, 245, 246, 260, 267, 272, 285, 298, 300, 311, 316, 319, 323, 329, 333, 341, 343, 347, 362, 367, 370, 385, 388, 393, 399, 412, 425, 426, 432, 436, 440, 445, 465, 479, 500, 528, 530, 569, 588, 608, 669, 692, 709, 740, 761, 802, 803, 815, 829, 865, 873, 902, 960, 962, 989, 999], "ζ = 1/4*": [37, 44, 79, 107, 111, 118, 130, 132, 142, 152, 160, 161, 167, 175, 180, 183, 188, 193, 197, 205, 211, 217, 222, 228, 238, 239, 247, 249, 256, 269, 277, 288, 293, 304, 308, 314, 320, 326, 331, 335, 341, 345, 349, 359, 367, 371, 382, 387, 393, 400, 414, 422, 429, 431, 436, 440, 448, 464, 479, 499, 522, 537, 563, 589, 606, 674, 686, 717, 728, 772, 789, 812, 823, 828, 864, 874, 903, 960, 962, 990, 998], "ζ = 1/2": [62, 84, 87, 93, 121, 123, 132, 134, 146, 147, 156, 160, 163, 163, 167, 177, 190, 197, 197, 199, 212, 214, 222, 227, 234, 240, 250, 256, 256, 272, 277, 286, 293, 303, 307, 317, 322, 326, 332, 335, 342, 347, 347, 355, 371, 372, 379, 386, 393, 400, 417, 420, 428, 432, 433, 442, 449, 464, 479, 498, 520, 543, 555, 595, 599, 682, 687, 697, 740, 772, 785, 815, 826, 830, 862, 875, 903, 961, 962, 992, 997]}, "(0, 0, ζ)": {"ζ = 0": [0, 0, 0, 103, 123, 130, 133, 136, 140, 143, 163, 172, 173, 179, 179, 180, 187, 193, 194, 211, 211, 220, 224, 228, 234, 242, 245, 247, 260, 264, 272, 277, 300, 302, 312, 319, 323, 326, 329, 341, 343, 347, 359, 362, 368, 370, 385, 388, 389, 401, 412, 419, 425, 436, 440, 445, 448, 479, 483, 500, 527, 528, 550, 608, 655, 690, 704, 709, 740, 767, 802, 802, 815, 829, 844, 866, 873, 962, 978, 989, 993], "ζ = 1/4*": [31, 39, 61, 90, 110, 127, 132, 140, 143, 152, 161, 169, 171, 176, 177, 180, 192, 192, 198, 208, 211, 213, 226, 229, 230, 239, 245, 250, 260, 273, 275, 279, 295, 301, 311, 314, 323, 327, 332, 339, 347, 351, 355, 364, 366, 376, 379, 387, 395, 395, 411, 420, 425, 432, 437, 444, 451, 483, 487, 498, 517, 534, 550, 618, 651, 693, 704, 709, 741, 767, 798, 810, 819, 828, 839, 867, 872, 965, 980, 988, 994], "ζ = 1/2": [61, 62, 74, 80, 111, 112, 132, 139, 147, 158, 159, 167, 170, 170, 175, 186, 190, 191, 200, 205, 208, 209, 223, 226, 236, 245, 249, 253, 265, 268, 280, 283, 291, 291, 309, 312, 325, 331, 333, 341, 343, 354, 357, 363, 368, 371, 380, 385, 387, 405, 406, 423, 423, 428, 436, 443, 453, 487, 493, 495, 506, 539, 549, 637, 637, 697, 704, 709, 741, 767, 796, 819, 822, 828, 829, 868, 870, 970, 979, 987, 994]}}, "density_of_states": {"bin_width_cm-1": 100, "percent_of_modes": [3, 20, 19, 20, 12, 5, 4, 5, 7, 5, 1]}, "mean_frequency_cm-1": 405, "mean_frequency_by_element_cm-1": {"Co": 206, "V": 374, "O": 449}, "debye_temperature_of_the_mean_frequency_K": 778, "widest_gap_cm-1": 43, "branch_groups": [{"branches": 63, "range_cm-1": [0, 573], "kinetic_energy_percent": {"O": 63, "V": 22, "Co": 14}}, {"branches": 6, "range_cm-1": [583, 752], "kinetic_energy_percent": {"O": 77, "V": 23}}, {"branches": 8, "range_cm-1": [760, 917], "kinetic_energy_percent": {"O": 79, "V": 21}}, {"branches": 4, "range_cm-1": [960, 1014], "kinetic_energy_percent": {"O": 78, "V": 22}}], "zero_point_energy_meV_per_atom": 75.4, "vibrational_free_energy_meV_per_atom": {"50 K": 75, "100 K": 74, "200 K": 67, "298 K": 52, "600 K": -26, "1000 K": -185}, "vibrational_entropy_J_per_K_mol_atoms": {"50 K": 0.7, "100 K": 3.6, "200 K": 10.9, "298 K": 17.3, "600 K": 31.8, "1000 K": 43.7}, "isochoric_heat_capacity_J_per_K_mol_atoms": {"50 K": 2.0, "100 K": 6.9, "200 K": 14.2, "298 K": 18.1, "600 K": 22.6, "1000 K": 24.0}, "isochoric_specific_heat_at_298_K_J_per_g_K": 0.633, "mean_on_site_force_constant_N_per_m": {"Co": 177, "V": 623, "O": 248}, "rms_displacement_along_one_axis_at_298_K_Å": {"Co": 0.076, "V": 0.068, "O": 0.087}, "rms_displacement_along_one_axis_at_0_K_Å": {"Co": 0.041, "V": 0.038, "O": 0.058}, "rms_displacement_by_axis_at_298_K_Å": {"Co": {"a": 0.085, "b": 0.074, "c": 0.068}, "V": {"a": 0.071, "b": 0.065, "c": 0.069}, "O": {"a": 0.089, "b": 0.087, "c": 0.086}}}, "ground_state": {"method": "r²SCAN+U", "program": "dft", "energy_above_hull_meV_per_atom": 0, "magnetic_order": "ferromagnetic", "kind_of_order_is_decided_in_this_method": false}, "notes_on_the_results": {"notes": ["The zone's boundary is listed only where a wave doubles the cell. The softest mode there has 37% of its kinetic energy on V, 35% on O and 28% on Co.", "The forces are those of its calculated ferromagnetic order at 0 K.", "The remaining notes are on the crystal's structure and ground state.", "The magnetic order is undecided, since the lowest states are too close to rank with confidence."]}, "run_times": {"this_property": ["r²SCAN+U single point, 379 runs (spin-polarised): from 43 s (27 atoms, 96 k-points) to 7.5 min (54 atoms, 48 k-points) on 16 vCPUs, summing to 16 h.", "PBEsol+U single point (27 atoms, 36 k-points, spin-polarised): 16 s on 16 vCPUs (AMD EPYC).", "PBEsol+U single point, 2 runs (27 atoms, spin-polarised): 35 s (36 k-points) and 2.9 min (160 k-points) on 4 vCPUs (Intel Xeon 6975P-C).", "PBEsol+U search for the lowest filling of the orbitals (27 atoms, 12 k-points, spin-polarised, light settings): 12 min on 4 vCPUs (Intel Xeon Platinum 8488C).", "PBEsol+U relaxation (27 atoms, 36 k-points, spin-polarised, 7 steps): 63 s on 4 vCPUs (Intel Xeon 6975P-C).", "PBEsol+U single point with band energies (27 atoms, 160 k-points, bands at 131 k-points, spin-polarised): 6.9 min on 4 vCPUs (AMD EPYC 7R43).", "PBEsol+U single point with band energies (27 atoms, 160 k-points, bands at 52 k-points, spin-polarised): 4 s on one H100 GPU.", "PBEsol+U DFPT permittivity and Born charges with their ground state (27 atoms, 60 k-points, 160-point k-mesh for the field's response in a reduced basis, spin-polarised): 8.9 min on 32 vCPUs (Intel Xeon).", "phonopy, phonon spectrum and thermal properties from given force constants (27 atoms): 20 s on 4 vCPUs (AMD EPYC).", "phonopy, phonon density of states from given force constants (27 atoms): 8 s on 4 vCPUs (AMD EPYC).", "phonopy, phonon dispersion from given force constants (27 atoms): 2 s on 4 vCPUs (AMD EPYC).", "Together these used 260 vCPU-hours and 4 s of an H100."]}}